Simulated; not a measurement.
{"material": "Cr(110) on MoB₂(01−12) (rhombohedral MoB₂ structure)", "family": "metal films on ceramics with which they would react", "design": {"metal": "Cr(110)", "substrate": "MoB2(01-12)"}, "interface": "Cr(110) on MoB₂(01−12) (rhombohedral MoB₂ structure)", "metal_structure": "bcc", "model": "A clean film on a clean face, at 0 K. It is strained to a common cell with at least six of its atoms to a layer, and never to a smaller one or a multiple of that, even where the two lattices match, so it usually meets the face at many different sites. The work of adhesion is the work to part them, or twice the metal's surface energy if that is less. The contact angle follows from it by the Young–Dupré equation.", "method": "r²SCAN+rVV10 with PAW at 450 eV, in our DFT code. The learned potential PET-MAD searched for the face's reconstruction and the film's placing, and DFT relaxed the lowest that it found, with the ceramic's lower half held and the film's outer layers rigid. There is no dipole correction. Each material's crystal and surface energy, and an insulator's band edges, were calculated once beforehand, and aren't among this design's timed runs.", "check_against_measurements": {"summary": "This method failed its check. On 45 pairs that would react, changes in the work of adhesion were 1.3 J/m² from those of liquid drops, mostly read at second hand, where 0.45 was allowed and predicting none gives 0.94. Under half of the large changes had the right sign. The drops' works were divided by 0.78, for temperature. A real drop lies on the products of its reaction, while this film lies on the unreacted crystal. The angle was not scored, and the height and any barrier are unchecked.", "properties": {}}, "warnings": ["This method makes chromium far too magnetic, with 2.4 to 2.8 μB inside test films and a lattice constant of 2.945 Å in our DFT code, and 2.7 μB and 2.950 Å for the crystal in VASP, against a measured 0.62 μB and 2.884 Å (as quoted by Harris-Lee et al. 2021, arXiv:2103.02532). Held nonmagnetic, in cells of other strains, its surface energy was a quarter higher, and its work to part about 0.1 J/m² higher on three oxides and 1.0 higher on one nitride. So its values needn't be real chromium's.", "The pair was screened for reactions by a potential with no spin, which can miss this metal's."], "caution": "Some of these results are doubtful; see the notes after them.", "work_of_adhesion_J_per_m2": 3.9, "work_to_part_J_per_m2": 3.9, "work_to_part_before_sides_relax_J_per_m2": 4.7, "work_to_part_by_PET_MAD_J_per_m2": 4.24, "given_back_as_sides_relax_J_per_m2": {"film": 0.44, "ceramic": 0.36}, "contact_angle_degrees": 76, "metal_surface_energy_J_per_m2": 3.13, "ceramic_surface_energy_mean_of_both_faces_J_per_m2": 3.27, "first_layer_above_highest_ceramic_atom_angstrom": 1.76, "first_layer_to_nearest_ceramic_atom": {"Cr–Mo": {"least_angstrom": 2.36, "mean_angstrom": 2.78, "film_atoms": 14, "film_atoms_near_the_least": 5, "near_means_within_angstrom": 0.35}, "Cr–B": {"least_angstrom": 2.2, "mean_angstrom": 2.47, "film_atoms": 14, "film_atoms_near_the_least": 10, "near_means_within_angstrom": 0.35}}, "in_the_top_angstrom_of_a_cell_of_the_bare_face": "1 Mo and 4 B", "area_angstrom2": 86.2, "film_principal_strains": [0.0668, -0.0585], "angle_as_laid_between_film_shortest_in_plane_bond_and_face_shortest_repeat_degrees": 35.5, "k_mesh": [3, 3, 1], "crystals": ["MoB₂ is indexed in R-3m, with a = 3.010 Å, c = 20.848 Å, as DFT relaxed it. It started from the Materials Project's entry mp-2331, which PET-MAD relaxed first."], "structure_relaxed_by_PET_MAD": {"cell_angstrom": [[6.019, 7.163, 0.0], [-6.019, 7.163, 0.0], [0.0, 0.0, 27.564]], "elements": ["Mo", "Mo", "Mo", "Mo", "B", "B", "B", "B", "B", "B", "B", "B", "B", "B", "B", "B", "B", "B", "B", "B", "Mo", "Mo", "Mo", "Mo", "Mo", "Mo", "Mo", "Mo", "B", "B", "B", "B", "B", "B", "B", "B", "B", "B", "B", "B", "B", "B", "B", "B", "Mo", "Mo", "Mo", "Mo", "Mo", "Mo", "Mo", "Mo", "B", "B", "B", "B", "B", "B", "B", "B", "B", "B", "B", "B", "B", "B", "B", "B", "Mo", "Mo", "Mo", "Mo", "Mo", "Mo", "Mo", "Mo", "B", "B", "B", "B", "B", "B", "B", "B", "B", "B", "B", "B", "B", "B", "B", "B", "Mo", "Mo", "Mo", "Mo", "Cr", "Cr", "Cr", "Cr", "Cr", "Cr", "Cr", "Cr", "Cr", "Cr", "Cr", "Cr", "Cr", "Cr", "Cr", "Cr", "Cr", "Cr", "Cr", "Cr", "Cr", "Cr", "Cr", "Cr", "Cr", "Cr", "Cr", "Cr", "Cr", "Cr", "Cr", "Cr", "Cr", "Cr", "Cr", "Cr", "Cr", "Cr", "Cr", "Cr", "Cr", "Cr", "Cr", "Cr", "Cr", "Cr", "Cr", "Cr", "Cr", "Cr", "Cr", "Cr", "Cr", "Cr", "Cr", "Cr"], "positions_angstrom": [[4.515, 6.334, 5.5], [1.505, 6.334, 5.5], [-4.514, 6.334, 5.5], [-1.504, 6.334, 5.5], [-3.009, 7.989, 5.688], [0.0, 0.826, 5.688], [0.0, 7.989, 5.688], [3.01, 7.989, 5.688], [-1.504, 11.374, 6.178], [1.506, 4.21, 6.178], [1.506, 11.374, 6.178], [-1.504, 4.21, 6.178], [3.01, 4.948, 6.463], [0.001, 4.948, 6.463], [0.001, 12.111, 6.463], [-3.009, 4.948, 6.463], [-1.505, 8.362, 6.361], [-4.514, 8.362, 6.361], [1.505, 8.362, 6.361], [4.515, 8.362, 6.361], [-3.009, 9.948, 7.095], [0.0, 2.784, 7.095], [0.0, 9.948, 7.095], [3.01, 9.948, 7.095], [3.01, 6.914, 7.822], [0.0, 6.914, 7.822], [0.0, 14.077, 7.822], [-3.009, 6.914, 7.822], [-1.505, 8.596, 8.251], [-4.514, 8.596, 8.251], [1.505, 8.596, 8.251], [4.515, 8.596, 8.251], [3.01, 4.78, 8.394], [0.0, 4.78, 8.394], [0.0, 11.944, 8.394], [-3.009, 4.78, 8.394], [4.515, 5.577, 9.05], [1.505, 5.577, 9.05], [-4.514, 5.577, 9.05], [-1.505, 5.577, 9.05], [-3.009, 8.854, 9.107], [0.0, 1.691, 9.107], [0.0, 8.854, 9.107], [3.01, 8.854, 9.107], [-1.505, 10.588, 9.582], [1.505, 3.424, 9.582], [1.505, 10.588, 9.582], [-1.505, 3.424, 9.582], [-1.502, 7.554, 10.379], [-4.504, 7.542, 10.383], [1.499, 7.555, 10.379], [4.514, 7.541, 10.377], [-2.999, 9.254, 10.827], [-0.002, 2.068, 10.818], [-0.003, 9.267, 10.835], [3.0, 9.243, 10.836], [4.52, 5.384, 10.905], [1.504, 5.391, 10.886], [-4.511, 5.378, 10.913], [-1.511, 5.384, 10.887], [3.005, 6.229, 11.578], [-0.012, 6.222, 11.549], [0.008, 13.373, 11.603], [-2.997, 6.212, 11.589], [-1.505, 9.52, 11.69], [1.506, 2.326, 11.65], [1.501, 9.516, 11.697], [-1.508, 2.315, 11.661], [3.009, 4.056, 12.1], [-0.003, 4.038, 12.07], [0.005, 11.217, 12.163], [-3.011, 4.044, 12.123], [-3.001, 8.179, 12.9], [0.014, 0.989, 12.911], [-0.01, 8.207, 12.896], [2.993, 8.187, 12.914], [-1.532, 9.829, 13.481], [1.49, 2.666, 13.356], [1.492, 9.866, 13.458], [-1.511, 2.632, 13.376], [2.987, 6.07, 13.428], [-0.026, 6.051, 13.365], [0.031, 13.172, 13.446], [-2.952, 6.029, 13.462], [4.492, 6.878, 14.205], [1.422, 6.889, 14.051], [-4.38, 6.872, 14.078], [-1.434, 6.832, 14.134], [-3.082, 10.132, 14.235], [-0.007, 2.865, 14.234], [-0.059, 10.02, 14.447], [3.034, 10.062, 14.325], [-1.556, 11.834, 14.484], [1.434, 4.687, 14.36], [1.554, 11.806, 14.61], [-1.469, 4.596, 14.398], [3.166, 13.837, 15.818], [1.621, 9.019, 15.508], [5.848, 12.866, 16.217], [0.273, 13.879, 15.561], [-2.239, 9.436, 16.032], [-1.479, 15.989, 15.381], [2.61, 18.693, 16.365], [5.502, 15.169, 15.915], [3.39, 10.953, 16.373], [2.182, 6.856, 16.048], [1.468, 15.998, 15.332], [-0.195, 11.125, 16.386], [0.12, 17.667, 16.302], [-1.575, 13.518, 16.508], [4.213, 15.763, 18.097], [2.337, 11.794, 18.083], [6.779, 14.751, 17.992], [1.611, 16.852, 18.038], [-0.131, 12.774, 18.12], [4.945, 10.734, 18.134], [-2.779, 13.686, 18.255], [4.492, 13.275, 18.016], [2.972, 8.979, 17.892], [1.148, 19.398, 18.136], [1.962, 14.387, 17.86], [0.442, 10.033, 18.115], [-0.441, 15.385, 17.83], [3.86, 18.331, 18.155], [3.308, 13.748, 19.982], [1.588, 9.654, 19.982], [5.887, 12.724, 19.982], [0.728, 14.771, 19.982], [-0.992, 10.678, 19.982], [-1.852, 15.794, 19.982], [2.448, 18.864, 19.982], [5.458, 15.282, 19.982], [3.738, 11.189, 19.982], [2.018, 7.096, 19.982], [2.878, 16.306, 19.982], [1.158, 12.212, 19.982], [0.298, 17.329, 19.982], [-1.422, 13.236, 19.982], [4.168, 15.794, 22.064], [2.448, 11.701, 22.064], [6.747, 14.771, 22.064], [1.588, 16.818, 22.064], [-0.132, 12.724, 22.064], [5.028, 10.678, 22.064], [-2.712, 13.748, 22.064], [4.598, 13.236, 22.064], [2.878, 9.142, 22.064], [1.158, 19.376, 22.064], [2.018, 14.259, 22.064], [0.298, 10.166, 22.064], [-0.562, 15.282, 22.064], [3.738, 18.352, 22.064]]}, "structure_relaxed_by_DFT": {"cell_angstrom": [[6.019, 7.163, 0.0], [-6.019, 7.163, 0.0], [0.0, 0.0, 27.564]], "elements": ["Mo", "Mo", "Mo", "Mo", "B", "B", "B", "B", "B", "B", "B", "B", "B", "B", "B", "B", "B", "B", "B", "B", "Mo", "Mo", "Mo", "Mo", "Mo", "Mo", "Mo", "Mo", "B", "B", "B", "B", "B", "B", "B", "B", "B", "B", "B", "B", "B", "B", "B", "B", "Mo", "Mo", "Mo", "Mo", "Mo", "Mo", "Mo", "Mo", "B", "B", "B", "B", "B", "B", "B", "B", "B", "B", "B", "B", "B", "B", "B", "B", "Mo", "Mo", "Mo", "Mo", "Mo", "Mo", "Mo", "Mo", "B", "B", "B", "B", "B", "B", "B", "B", "B", "B", "B", "B", "B", "B", "B", "B", "Mo", "Mo", "Mo", "Mo", "Cr", "Cr", "Cr", "Cr", "Cr", "Cr", "Cr", "Cr", "Cr", "Cr", "Cr", "Cr", "Cr", "Cr", "Cr", "Cr", "Cr", "Cr", "Cr", "Cr", "Cr", "Cr", "Cr", "Cr", "Cr", "Cr", "Cr", "Cr", "Cr", "Cr", "Cr", "Cr", "Cr", "Cr", "Cr", "Cr", "Cr", "Cr", "Cr", "Cr", "Cr", "Cr", "Cr", "Cr", "Cr", "Cr", "Cr", "Cr", "Cr", "Cr", "Cr", "Cr", "Cr", "Cr", "Cr", "Cr"], "positions_angstrom": [[4.515, 6.334, 5.5], [1.505, 6.334, 5.5], [-4.514, 6.334, 5.5], [-1.504, 6.334, 5.5], [-3.009, 7.989, 5.688], [0.0, 0.826, 5.688], [0.0, 7.989, 5.688], [3.01, 7.989, 5.688], [-1.504, 11.374, 6.178], [1.506, 4.21, 6.178], [1.506, 11.374, 6.178], [-1.504, 4.21, 6.178], [3.01, 4.948, 6.463], [0.001, 4.948, 6.463], [0.001, 12.111, 6.463], [-3.009, 4.948, 6.463], [-1.505, 8.362, 6.361], [-4.514, 8.362, 6.361], [1.505, 8.362, 6.361], [4.515, 8.362, 6.361], [-3.009, 9.948, 7.095], [0.0, 2.784, 7.095], [0.0, 9.948, 7.095], [3.01, 9.948, 7.095], [3.01, 6.914, 7.822], [0.0, 6.914, 7.822], [0.0, 14.077, 7.822], [-3.009, 6.914, 7.822], [-1.505, 8.596, 8.251], [-4.514, 8.596, 8.251], [1.505, 8.596, 8.251], [4.515, 8.596, 8.251], [3.01, 4.78, 8.394], [0.0, 4.78, 8.394], [0.0, 11.944, 8.394], [-3.009, 4.78, 8.394], [4.515, 5.577, 9.05], [1.505, 5.577, 9.05], [-4.514, 5.577, 9.05], [-1.505, 5.577, 9.05], [-3.009, 8.854, 9.107], [0.0, 1.691, 9.107], [0.0, 8.854, 9.107], [3.01, 8.854, 9.107], [-1.505, 10.588, 9.582], [1.505, 3.424, 9.582], [1.505, 10.588, 9.582], [-1.505, 3.424, 9.582], [-1.504, 7.553, 10.385], [-4.514, 7.547, 10.396], [1.498, 7.548, 10.395], [4.52, 7.541, 10.396], [-3.005, 9.273, 10.818], [0.002, 2.092, 10.817], [-0.004, 9.263, 10.828], [3.006, 9.251, 10.82], [4.517, 5.39, 10.898], [1.505, 5.394, 10.888], [-4.515, 5.386, 10.88], [-1.507, 5.395, 10.875], [3.01, 6.193, 11.576], [-0.008, 6.209, 11.559], [0.01, 13.356, 11.571], [-3.011, 6.194, 11.539], [-1.505, 9.526, 11.684], [1.51, 2.357, 11.663], [1.502, 9.505, 11.68], [-1.508, 2.333, 11.66], [3.008, 4.056, 12.14], [-0.006, 4.05, 12.046], [0.003, 11.214, 12.123], [-2.999, 4.048, 12.094], [-3.014, 8.211, 12.879], [0.01, 1.033, 12.914], [-0.018, 8.197, 12.925], [3.012, 8.183, 12.901], [-1.515, 9.845, 13.48], [1.525, 2.68, 13.425], [1.507, 9.838, 13.427], [-1.518, 2.654, 13.417], [2.992, 6.029, 13.419], [-0.015, 6.05, 13.398], [0.034, 13.207, 13.434], [-3.009, 6.031, 13.357], [4.53, 6.816, 14.024], [1.48, 6.853, 14.12], [-4.435, 6.833, 14.054], [-1.567, 6.798, 13.978], [-3.016, 10.083, 14.372], [-0.007, 2.992, 14.088], [0.003, 10.136, 14.311], [3.026, 9.992, 14.327], [-1.483, 11.862, 14.473], [1.434, 4.662, 14.438], [1.582, 11.822, 14.411], [-1.496, 4.66, 14.397], [3.034, 13.106, 16.311], [1.364, 8.836, 15.509], [5.701, 12.051, 16.587], [0.341, 13.959, 15.982], [-1.298, 9.755, 16.231], [-2.098, 15.293, 15.922], [2.389, 18.172, 16.49], [5.23, 14.441, 16.051], [3.314, 10.607, 16.447], [1.777, 6.473, 16.421], [2.532, 15.498, 15.897], [0.633, 11.342, 16.544], [0.03, 16.788, 16.218], [-1.753, 12.646, 16.68], [3.88, 15.099, 18.308], [2.154, 11.067, 18.468], [6.472, 14.105, 18.419], [1.328, 16.137, 18.326], [-0.41, 12.086, 18.511], [4.743, 10.011, 18.402], [-3.011, 13.076, 18.526], [4.304, 12.583, 18.444], [2.591, 8.504, 18.317], [0.915, 18.686, 18.482], [1.704, 13.607, 18.334], [0.005, 9.394, 18.343], [-0.833, 14.698, 18.33], [3.509, 17.67, 18.479], [3.031, 13.084, 20.494], [1.311, 8.99, 20.494], [5.61, 12.06, 20.494], [0.451, 14.107, 20.494], [-1.269, 10.014, 20.494], [-2.128, 15.13, 20.494], [2.171, 18.2, 20.494], [5.181, 14.619, 20.495], [3.461, 10.526, 20.495], [1.741, 6.432, 20.495], [2.601, 15.642, 20.495], [0.881, 11.549, 20.495], [0.021, 16.666, 20.495], [-1.698, 12.572, 20.495], [3.891, 15.13, 22.577], [2.171, 11.037, 22.577], [6.47, 14.107, 22.577], [1.311, 16.154, 22.577], [-0.409, 12.06, 22.577], [4.751, 10.014, 22.577], [-2.988, 13.084, 22.577], [4.321, 12.572, 22.577], [2.601, 8.479, 22.577], [0.881, 18.712, 22.577], [1.741, 13.596, 22.577], [0.021, 9.502, 22.577], [-0.839, 14.619, 22.577], [3.461, 17.689, 22.577]]}, "notes_on_the_results": {"warnings": ["Some of the ceramic's atoms have moments in the joined cell, so its bare slab was relaxed with spin too, from those moments. That lowered it by 0.02 J/m², with moments that ended at up to 0.30 μB. The work to part allows for this, though only roughly, since the two cells' moments needn't be arranged alike. The ceramic's surface energy doesn't.", "By PET-MAD's energies of known phases, these two would react, by 0.20 eV an atom. This is their contact before any new phase has grown."]}, "run_times": ["search of a film's placings with PET-MAD (152 atoms): 109 s on 16 vCPUs (Intel Xeon).", "r²SCAN+rVV10 relaxation of a slab in our DFT code, 2 runs (152 atoms): 2,245 to 4,808 s each on 60 vCPUs (Intel Xeon).", "r²SCAN+rVV10 relaxation of a slab in our DFT code (152 atoms): 4,959 s on 60 vCPUs (Intel Xeon).", "r²SCAN+rVV10 relaxation of a slab in our DFT code, 5 runs (56 to 96 atoms): 61 to 1,241 s each on 16 vCPUs (AMD EPYC, Intel Xeon).", "r²SCAN+rVV10 relaxation of a slab in our DFT code (96 atoms): 4,374 s on 16 vCPUs (Intel Xeon)."]}